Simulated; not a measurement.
{"formula": "CdUO4", "space_group": "Cmmm", "property": "lattice thermal conductivity", "of": {"temperature_K": 600}, "method": {"name": "the phonons' Boltzmann equation with three-phonon, four-phonon and isotope scattering, and wave-like tunnelling between branches, on forces from r²SCAN", "program": "The DFT code, phono3py 4.13 and FourPhonon 1.3, with our own scripts for the force constants", "known_error": "In our test of r²SCAN near 300 K on 7 crystals with such strongly damped phonons, it was typically a factor of 1.4 from the measured value, and mostly too low."}, "notes": ["The conductivity is a mean over directions, for the perfect lattice as it is at 0 K, whether or not that survives to this temperature.", "The force constants were fitted to the forces in 156 randomly displaced supercells, with Born charges found by perturbation theory with r²SCAN.", "The strongest bonds set the cubic forces' share, which says little of a loosely held atom.", "The carriers' medians are weighted by the heat that each mode carries, and that of the free path needn't be the product of the other two. These medians follow whichever modes still carry the heat, so more scattering can raise them.", "The carriers' speed along a direction is only its part that way, and the figures that name no direction are of the mean.", "Branches are counted from the lowest at each wavevector.", "The phonons' mesh has 1,890 wavevectors, and a listed mode's share of the heat is that of all its equivalent wavevectors together. The modes nearest Γ also stand for the longer waves that the mesh misses, so their shares, and those of the lowest frequencies, depend on the mesh. The four-phonon rates are sampled at random, so the lifetime and share of a mode that is scattered mostly that way can be far off.", "Tunnelling between branches is in the conductivity, and is left out of the shares of the heat and of the medians.", "An element's sites are numbered in the order in which the structure lists them.", "Wavevectors q are in the reciprocal axes of the conventional cell.", "The vibrations are calculated without spin–orbit coupling, which can shift them with such heavy atoms.", "The remaining notes are on the crystal's structure and ground state.", "Where empty 5f levels set the gap, that in r²SCAN can be far narrower than a hybrid functional's, and we haven't tested it against measurement.", "With spin–orbit coupling a gap in r²SCAN is usually too narrow, so it needn't be nearer the real one than the gap without."], "caution": "Some of these results are doubtful; see the notes after them.", "structure": {"cell": {"a": 6.871, "b": 7.059, "c": 3.526}, "sites": [["Cd", "2a", 0, 0, 0], ["U", "2c", 0.5, 0, 0.5], ["O", "4h", 0.217, 0, 0.5], ["O", "4i", 0, 0.32, 0]], "relaxed_in": "r²SCAN", "starting_structure": "a measured one from the Crystallography Open Database"}, "values": {"conductivity_W_per_m_K": 4.5, "conductivity_by_axis_W_per_m_K": {"a": 4.4, "b": 2.9, "c": 6.1}, "isotopically_pure_conductivity_W_per_m_K": 4.5, "conductivity_in_100_nm_grains_W_per_m_K": 3.7, "conductivity_by_axis_within_one_100_nm_grain_W_per_m_K": {"a": 3.7, "b": 2.4, "c": 5.0}, "frequency_below_which_heat_is_carried_in_100_nm_grains_cm-1": {"50%": 70, "90%": 422}, "percent_of_heat_by_the_lowest_three_branches_in_100_nm_grains": 67, "lattice_thermal_diffusivity_mm2_per_s": 1.6, "isochoric_heat_capacity_MJ_per_m3_K": 2.75, "heat_carriers": {"median_free_path_nm": 11, "median_speed_km_per_s": 2.8, "median_lifetime_ps": 4.6, "percent_of_heat_capacity_that_carries_half_the_heat": 2.5}, "heat_carriers_along_the_best_direction": {"median_speed_km_per_s": 2.5, "median_lifetime_ps": 3.4, "percent_of_heat_capacity_that_carries_half_the_heat": 1.6}, "heat_carriers_along_the_worst_direction": {"median_speed_km_per_s": 2.0, "median_lifetime_ps": 5.0, "percent_of_heat_capacity_that_carries_half_the_heat": 0.72}, "frequency_below_which_heat_is_carried_cm-1": {"50%": 62, "90%": 362}, "percent_of_heat_by_frequency_cm-1": {"0 to 100": 70, "100 to 200": 14, "200 to 300": 4, "300 to 400": 2, "400 to 500": 3, "500 to 600": 2, "over 600": 4}, "percent_of_heat_by_branch": {"1": 27, "2": 24, "3": 22, "4": 3, "5": 3, "6": 2, "7 to 18": 19}, "modes_that_carry_the_most_heat": [{"branch": 3, "at": "q = (1/9, 1/7, 1/15)", "equivalent_wavevectors": 8, "frequency_cm-1": 52, "speed_km_per_s": 5.5, "lifetime_ps": 8.7, "percent_of_heat": 1.9}, {"branch": 3, "at": "q = (0, 0, 1/15)", "equivalent_wavevectors": 2, "frequency_cm-1": 42, "speed_km_per_s": 6.3, "lifetime_ps": 18, "percent_of_heat": 1.8}, {"branch": 3, "at": "q = (0, 1/7, 1/15)", "equivalent_wavevectors": 4, "frequency_cm-1": 48, "speed_km_per_s": 5.5, "lifetime_ps": 12, "percent_of_heat": 1.6}, {"branch": 3, "at": "q = (1/9, 0, 1/15)", "equivalent_wavevectors": 4, "frequency_cm-1": 48, "speed_km_per_s": 6.0, "lifetime_ps": 9.0, "percent_of_heat": 1.3}, {"branch": 3, "at": "q = (1/9, 0, 0)", "equivalent_wavevectors": 2, "frequency_cm-1": 29, "speed_km_per_s": 5.2, "lifetime_ps": 23, "percent_of_heat": 1.2}, {"branch": 2, "at": "q = (0, 1/7, 0)", "equivalent_wavevectors": 2, "frequency_cm-1": 13, "speed_km_per_s": 1.9, "lifetime_ps": 120, "percent_of_heat": 1.1}, {"branch": 1, "at": "q = (0, 0, 1/15)", "equivalent_wavevectors": 2, "frequency_cm-1": 11, "speed_km_per_s": 1.9, "lifetime_ps": 120, "percent_of_heat": 1.0}, {"branch": 1, "at": "q = (1/9, 0, 1/15)", "equivalent_wavevectors": 4, "frequency_cm-1": 13, "speed_km_per_s": 1.8, "lifetime_ps": 83, "percent_of_heat": 1.0}], "heat_capacity_weighted_anharmonic_linewidth_percent_of_frequency": 6.2, "cubic_forces_at_classical_thermal_displacements_percent_of_harmonic": 21, "four_phonon_percent_of_heat_carrying_phonons_scattering": 16, "tunnelling_percent_of_conductivity": 10}, "ground_state": {"method": "r²SCAN", "program": "dft", "energy_above_hull_meV_per_atom": 0, "magnetic_order": "none"}, "notes_on_the_results": {"notes": ["The conductivity would be 19% higher without four-phonon scattering, and 1% lower in the relaxation-time approximation.", "Our own correction for the longest sound waves, which phono3py's mesh samples poorly, gives 7% of the conductivity.", "The grains' walls are taken to scatter every phonon. The conductivity in grains includes 0.43 W/(m K) of tunnelling, which was calculated again with the walls' scattering added to the modes' widths. The values by axis within one grain include tunnelling.", "Tunnelling isn't calculated again for the mean values without four-phonon scattering and with one isotope of each element, but is held at 0.43 W/(m K).", "By the fitted force constants, the lowest optical mode at Γ is 84 cm⁻¹, with 100% of its kinetic energy on O (58% on O1 and 42% on O2); and the lowest mode of the waves that double the cell, at q = (1, 0, 1/2), is 25 cm⁻¹, moving the atoms mostly along b, with 77% of its kinetic energy on U and 23% on O (16% on O1). Under 40 cm⁻¹ the fit can be off by tens of cm⁻¹, and can hide a weak instability. A mode can be low because its atoms are heavy, so these shares needn't show which atom is held most loosely.", "At 600 K its phonons are strongly damped. Heat then also shifts their frequencies, which is left out, and can change the value by a third or more.", "A separate calculation of its harmonic spectrum, by frozen waves, found no imaginary mode at its own wavevectors."]}, "run_times": {"this_property": ["Drawing of randomly displaced supercells: 1 s on 4 vCPUs (AMD EPYC).", "r²SCAN single point, 160 runs: from 7 s (18 atoms, 2×2×2 k-mesh) to 25 s (30 atoms, 12 k-points) on 4 vCPUs (AMD EPYC), summing to 37 min.", "r²SCAN DFPT permittivity and Born charges with their ground state (6 atoms, 160 k-points, 640-point k-mesh for the field's response in a reduced basis, 1,200-point k-mesh for the sum of the electric susceptibility): 2.5 min on 4 vCPUs (AMD EPYC).", "phono3py and FourPhonon, phonon Boltzmann transport with three-phonon scattering and randomly sampled four-phonon processes, after a fit of force constants to given forces (6 atoms, 1,890 three-phonon q-points): 3.5 min on 16 vCPUs (AMD EPYC).", "Together these used 3.6 vCPU-hours."]}}